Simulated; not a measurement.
{"material": "amorphous SiO₂/largely crystalline HfO₂ with an oxide layer of 50% La and 50% Lu", "family": "dipole layers between amorphous silica and largely crystalline hafnia", "design": {"dopant": "La", "codopant": "Lu", "share": 50}, "added_cations_1e14_per_cm2": {"La": 3.63, "Lu": 3.63}, "method": "Learned potentials made this structure. NEP89 quenched the two films, and PET-MAD relaxed them, and then, with every mass set to 25 u, melted the middle of the stack at 5000 K, held it at 3200 K for 4.5 ps, cooled it to 1400 K in 9 ps and then to 100 K, and relaxed it. r²SCAN at 500 eV (PAW, Γ point, dipole correction) then relaxed it for up to 12 steps, towards 0.12 eV/Å. Atoms tagged 0 stayed where the potentials put them, and those tagged 2 moved as one body. The undoped stacks' and crystalline oxides' values were calculated beforehand in the DFT code, with the same PAW files. A threshold shift is the vacuum step of a blank, which is the same stack with a layer of HfO₂, less this stack's.", "check_against_measurements": "This method missed its check: for six elements, differences between mean shifts were 0.32 V off, where 0.25 was allowed and predicting no change gives 0.44. That supports a large change's direction, and not its size. The other quantities are unchecked. No measured shift was compared for Lu.", "limits": "There is no silicon channel, gate metal or fixed charge, and the layer was put at the interface by hand. The potentials have no explicit long-range electrostatics. PET-MAD's energies favour large dipoles more than r²SCAN's do, so it probably exaggerates differences between layers. The slab's free faces can set its gap. The melt's height is fixed by an assumed volume for each oxide, which the added thickness mostly repeats.", "note": "This is one small glass. Its step scatters from glass to glass by 0.6 to 1.2 V, depending on the layer, so only the mean of many is a prediction. A state's shares are as the DFT code divides it among the atoms, and another division would give other shares.", "zero_of_the_shifts": "The blank only adds HfO₂ to HfO₂, which should shift nothing, yet its vacuum step lies 0.26 ± 0.05 V from that of the stack with no layer, for an unknown cause. So the zero of these shifts is unsure by about that much, and those from the blank were mostly more negative than the measured ones.", "threshold_shift_of_all_cells_V": {"mean": -0.413, "standard_error": 0.068, "cells": 128, "mean_from_the_stack_with_no_layer": -0.148}, "r2SCAN": {"vacuum_step_hafnia_less_silica_eV": -0.301, "slab_gap_eV": 4.059, "highest_filled_state_shares": {"O": 0.95, "Si": 0.0, "Hf": 0.05, "La": 0.0, "Lu": 0.0}, "lowest_empty_state_shares": {"O": 0.51, "Si": 0.03, "Hf": 0.35, "La": 0.07, "Lu": 0.04}, "threshold_shift_V": -1.401, "largest_force_left_eV_per_angstrom": 0.074, "dopants": {"La": {"effective_coordination_number": 5.16, "oxygen_bond_angstrom": 2.4, "share_of_its_oxygens_on_Si": 0.35, "share_of_its_oxygens_on_Hf": 0.6}, "Lu": {"effective_coordination_number": 5.26, "oxygen_bond_angstrom": 2.239, "share_of_its_oxygens_on_Si": 0.5, "share_of_its_oxygens_on_Hf": 0.5}}, "Si_O_Si_bridges": 41, "oxygens_on_one_Si": 14, "O_O_bonds": 0}, "structure_from_the_learned_potentials": {"cell_angstrom": [10.5, 10.5, 29.0], "elements": "O O O O O Si Si Si Si O Si Si O O O O O O O O Si Si O O Si Si O O O O Si O O Si Si O O Si O O Si Si Si Si O Si O O O O O O Si Si O O O Si O O O O O Si O O O O O Si O O Hf O Hf Hf Hf Hf O O O O O O O O O O O Hf O O O O O O O O O O O O O O Hf Hf Hf O O O O O Hf Hf Hf O O O O O Hf Hf Hf Hf Hf Hf O Hf O Hf Hf O O O O O Hf Hf O O Hf O O O La La O Lu O O Lu O O O Lu La O O O O O O Lu La", "tags": "01101001111001001110010101100011110000111111101110000111000000000011100122111121112121122122212112121221121221212121121212212222112211112122211211111111111111111111", "positions_angstrom": [[1.5, 6.109, 8.529], [8.881, 5.445, 12.188], [4.264, 7.429, 12.439], [9.453, 1.032, 5.202], [8.691, 6.997, 17.549], [4.208, 8.184, 6.207], [9.647, 2.476, 5.997], [8.376, 6.974, 15.955], [3.472, 7.754, 11.102], [3.809, 9.305, 10.603], [7.699, 3.998, 9.518], [3.072, 6.487, 8.396], [7.533, 4.379, 7.899], [6.842, 6.735, 15.583], [8.498, 3.562, 5.584], [2.8, 2.696, 7.521], [1.958, 1.372, 9.665], [0.912, 10.277, 11.41], [7.063, 7.351, 12.376], [9.347, 2.106, 7.56], [7.524, 4.675, 6.312], [9.937, 5.113, 10.953], [7.769, 8.031, 7.641], [10.252, 10.229, 16.75], [6.704, 9.218, 7.671], [0.24, 7.079, 8.85], [1.201, 4.852, 14.742], [3.265, 4.152, 5.437], [8.193, 6.123, 5.928], [9.105, 8.671, 5.401], [0.523, 1.079, 10.44], [6.62, 1.826, 17.722], [9.666, 0.624, 9.606], [6.969, 3.512, 13.755], [9.963, 10.041, 5.714], [0.976, 9.902, 5.194], [5.645, 8.907, 6.486], [2.952, 1.328, 8.386], [5.516, 0.672, 11.004], [0.52, 8.498, 9.585], [7.316, 5.808, 11.952], [6.854, 1.563, 11.362], [0.53, 8.714, 11.204], [8.707, 9.816, 16.354], [9.818, 6.38, 9.949], [2.338, 2.895, 5.965], [9.903, 8.288, 12.278], [3.635, 6.707, 9.904], [7.159, 2.515, 10.016], [3.351, 7.867, 7.56], [0.69, 3.065, 5.833], [9.98, 10.101, 7.336], [4.397, 5.188, 6.075], [4.937, 10.23, 9.836], [5.948, 9.195, 9.12], [0.211, 2.284, 11.386], [5.934, 4.643, 5.872], [2.359, 10.478, 5.809], [3.961, 5.355, 7.644], [3.424, 9.337, 5.387], [2.252, 0.192, 7.442], [2.692, 1.472, 5.215], [4.458, 0.77, 8.65], [8.807, 7.499, 6.534], [10.143, 7.243, 7.397], [4.354, 6.725, 5.46], [1.91, 7.894, 11.655], [6.96, 5.165, 10.477], [9.262, 3.988, 9.984], [9.003, 0.622, 8.117], [7.481, 0.161, 7.688], [8.761, 8.498, 15.312], [3.987, 5.046, 23.377], [5.137, 3.295, 23.802], [7.925, 5.074, 19.215], [7.454, 1.529, 19.528], [3.088, 8.79, 19.67], [2.547, 7.854, 16.235], [10.386, 3.305, 23.806], [1.608, 10.324, 20.221], [9.19, 6.536, 19.867], [0.867, 5.04, 18.395], [2.694, 3.303, 23.752], [1.805, 1.16, 13.966], [5.457, 5.046, 21.988], [3.832, 1.714, 16.463], [1.519, 6.84, 20.147], [5.456, 8.548, 21.985], [10.383, 10.304, 23.801], [2.918, 1.717, 19.707], [7.941, 10.302, 23.751], [7.983, 8.552, 21.794], [5.458, 1.549, 21.983], [6.671, 6.903, 19.867], [2.692, 10.3, 23.748], [7.724, 9.478, 17.635], [0.855, 6.812, 16.671], [2.736, 1.555, 21.793], [4.075, 0.046, 19.31], [2.734, 8.553, 21.789], [5.937, 9.111, 14.164], [5.134, 10.298, 23.798], [5.131, 6.796, 23.8], [1.664, 1.41, 18.176], [5.538, 7.201, 14.081], [1.322, 10.304, 22.275], [0.14, 4.756, 16.499], [7.985, 5.05, 21.796], [10.382, 6.801, 23.802], [6.335, 3.258, 15.211], [7.94, 6.805, 23.751], [6.319, 5.138, 18.007], [6.575, 3.299, 22.276], [0.24, 0.108, 18.716], [1.325, 3.305, 22.277], [1.733, 8.68, 18.171], [9.876, 8.911, 19.344], [7.986, 1.554, 21.795], [6.914, 10.16, 20.119], [7.944, 3.302, 23.753], [5.083, 6.673, 18.441], [3.984, 8.548, 23.374], [9.235, 8.551, 23.379], [2.529, 4.98, 19.613], [6.571, 6.798, 22.277], [9.238, 5.051, 23.38], [2.69, 6.803, 23.744], [3.99, 1.548, 23.377], [4.352, 8.396, 17.789], [0.237, 7.107, 18.631], [6.573, 10.3, 22.276], [0.206, 8.553, 21.989], [7.074, 3.399, 20.108], [3.518, 5.569, 17.826], [3.027, 9.793, 15.779], [9.276, 1.388, 18.945], [9.238, 1.554, 23.38], [7.988, 8.435, 19.577], [0.208, 1.557, 21.989], [2.736, 5.048, 21.791], [1.32, 6.802, 22.273], [3.929, 3.35, 19.217], [1.685, 8.06, 14.39], [0.206, 5.052, 21.987], [0.393, 2.997, 13.464], [5.218, 10.438, 16.902], [1.592, 3.266, 20.241], [8.265, 2.526, 16.218], [8.531, 3.239, 14.077], [4.081, 6.918, 15.368], [7.912, 9.291, 13.165], [3.986, 6.904, 20.011], [8.057, 0.468, 15.434], [9.364, 5.932, 15.191], [0.438, 6.51, 13.631], [4.796, 3.68, 16.966], [0.075, 2.75, 15.998], [8.849, 4.191, 17.598], [0.751, 5.055, 11.864], [7.885, 0.476, 11.947], [6.51, 5.047, 13.198], [6.412, 2.576, 12.555], [1.82, 1.141, 16.071], [2.848, 9.806, 13.403]]}, "structure_after_r2SCAN": {"cell_angstrom": [10.5, 10.5, 29.0], "elements": "O O O O O Si Si Si Si O Si Si O O O O O O O O Si Si O O Si Si O O O O Si O O Si Si O O Si O O Si Si Si Si O Si O O O O O O Si Si O O O Si O O O O O Si O O O O O Si O O Hf O Hf Hf Hf Hf O O O O O O O O O O O Hf O O O O O O O O O O O O O O Hf Hf Hf O O O O O Hf Hf Hf O O O O O Hf Hf Hf Hf Hf Hf O Hf O Hf Hf O O O O O Hf Hf O O Hf O O O La La O Lu O O Lu O O O Lu La O O O O O O Lu La", "tags": "01101001111001001110010101100011110000111111101110000111000000000011100122111121112121122122212112121221121221212121121212212222112211112122211211111111111111111111", "positions_angstrom": [[1.5, 6.109, 8.529], [8.928, 5.544, 12.114], [4.329, 7.481, 12.366], [9.453, 1.032, 5.202], [8.881, 7.106, 17.367], [4.208, 8.184, 6.207], [9.647, 2.476, 5.997], [8.547, 7.063, 15.78], [3.497, 7.771, 11.058], [3.81, 9.332, 10.558], [7.716, 4.046, 9.503], [3.072, 6.487, 8.396], [7.533, 4.379, 7.899], [6.998, 6.892, 15.426], [8.498, 3.562, 5.584], [2.8, 2.696, 7.521], [1.966, 1.411, 9.652], [0.973, 10.334, 11.369], [7.122, 7.459, 12.259], [9.347, 2.106, 7.56], [7.524, 4.675, 6.312], [9.957, 5.202, 10.881], [7.769, 8.031, 7.641], [10.474, 10.362, 16.48], [6.704, 9.218, 7.671], [0.266, 7.122, 8.833], [1.41, 5.037, 14.561], [3.265, 4.152, 5.437], [8.193, 6.123, 5.928], [9.105, 8.671, 5.401], [0.524, 1.118, 10.407], [6.877, 1.946, 17.486], [9.679, 0.603, 9.59], [7.127, 3.597, 13.615], [9.963, 10.041, 5.714], [0.976, 9.902, 5.194], [5.645, 8.907, 6.486], [2.952, 1.328, 8.386], [5.526, 0.71, 10.984], [0.601, 8.55, 9.519], [7.374, 5.912, 11.871], [6.875, 1.622, 11.296], [0.587, 8.78, 11.138], [8.942, 9.913, 16.105], [9.783, 6.482, 9.903], [2.338, 2.895, 5.965], [9.94, 8.372, 12.184], [3.665, 6.704, 9.884], [7.17, 2.556, 9.949], [3.351, 7.867, 7.56], [0.69, 3.065, 5.833], [9.98, 10.101, 7.336], [4.397, 5.188, 6.075], [4.958, 10.248, 9.824], [5.96, 9.197, 9.122], [0.169, 2.343, 11.295], [5.934, 4.643, 5.872], [2.359, 10.478, 5.809], [3.961, 5.355, 7.644], [3.424, 9.337, 5.387], [2.252, 0.192, 7.442], [2.692, 1.472, 5.215], [4.458, 0.77, 8.65], [8.807, 7.499, 6.534], [10.143, 7.243, 7.397], [4.354, 6.725, 5.46], [1.937, 7.917, 11.585], [6.984, 5.231, 10.423], [9.285, 4.066, 9.926], [9.003, 0.622, 8.117], [7.481, 0.161, 7.688], [8.981, 8.561, 15.111], [4.262, 5.234, 23.11], [5.412, 3.482, 23.535], [8.174, 5.269, 18.986], [7.726, 1.709, 19.288], [3.34, 8.97, 19.408], [2.708, 8.053, 16.022], [10.662, 3.492, 23.539], [1.852, 10.51, 19.95], [9.459, 6.724, 19.658], [1.119, 5.214, 18.155], [2.97, 3.49, 23.486], [2.112, 1.406, 13.718], [5.732, 5.234, 21.721], [4.096, 1.888, 16.246], [1.799, 7.027, 19.88], [5.731, 8.735, 21.718], [10.658, 10.491, 23.534], [3.164, 1.877, 19.454], [8.216, 10.49, 23.484], [8.258, 8.739, 21.527], [5.733, 1.737, 21.716], [6.935, 7.078, 19.628], [2.967, 10.487, 23.481], [7.956, 9.607, 17.375], [1.011, 6.992, 16.428], [3.011, 1.742, 21.526], [4.323, 0.219, 19.054], [3.009, 8.741, 21.522], [5.995, 9.25, 14.052], [5.409, 10.486, 23.531], [5.407, 6.984, 23.534], [1.897, 1.592, 17.922], [5.651, 7.319, 13.962], [1.597, 10.492, 22.008], [0.342, 4.892, 16.314], [8.26, 5.238, 21.529], [10.658, 6.988, 23.535], [6.575, 3.322, 15.091], [8.215, 6.992, 23.484], [6.568, 5.324, 17.796], [6.851, 3.486, 22.009], [0.489, 0.273, 18.434], [1.6, 3.492, 22.01], [1.956, 8.865, 17.916], [10.116, 9.095, 19.084], [8.262, 1.741, 21.528], [7.184, 10.349, 19.859], [8.219, 3.49, 23.486], [5.329, 6.866, 18.203], [4.26, 8.735, 23.107], [9.51, 8.739, 23.112], [2.789, 5.149, 19.372], [6.846, 6.986, 22.01], [9.513, 5.238, 23.113], [2.966, 6.991, 23.477], [4.265, 1.736, 23.11], [4.572, 8.571, 17.526], [0.471, 7.282, 18.414], [6.848, 10.487, 22.009], [0.481, 8.741, 21.722], [7.336, 3.579, 19.85], [3.774, 5.734, 17.624], [3.231, 9.984, 15.543], [9.516, 1.55, 18.618], [9.514, 1.741, 23.113], [8.239, 8.612, 19.345], [0.483, 1.745, 21.722], [3.011, 5.236, 21.524], [1.596, 6.99, 22.006], [4.194, 3.51, 19.019], [1.85, 8.279, 14.203], [0.481, 5.24, 21.72], [0.599, 3.172, 13.295], [5.482, 10.583, 16.596], [1.84, 3.441, 19.97], [8.523, 2.604, 16.021], [8.699, 3.313, 13.845], [4.198, 7.018, 15.206], [8.024, 9.416, 13.09], [4.27, 7.119, 19.78], [8.275, 0.513, 15.124], [9.51, 6.009, 15.014], [0.597, 6.694, 13.522], [5.066, 3.836, 16.804], [0.302, 2.882, 15.765], [9.07, 4.319, 17.361], [0.814, 5.172, 11.722], [7.933, 0.544, 11.815], [6.603, 5.131, 13.118], [6.456, 2.651, 12.475], [2.11, 1.353, 15.833], [3.074, 10.0, 13.185]]}, "run_times": ["melt and quench of 2 cells with the learned potential PET-MAD, 64 runs (164 atoms): 2,017 to 5,329 s each on 4 vCPUs (AMD EPYC, Intel Xeon).", "r²SCAN relaxation, 128 runs (164 atoms): 129 to 757 s each on 16 vCPUs (AMD EPYC, Intel Xeon).", "HSE06 single point, 4 runs (164 atoms): 446 to 732 s each on 16 vCPUs (AMD EPYC, Intel Xeon)."]}